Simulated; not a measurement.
{"formula": "HfTiO4", "space_group": "P-1", "property": "point defect", "of": {"defect": "interstitial H"}, "method": {"name": "HSE06 supercell at one k-point, with the atoms relaxed from where r²SCAN left them after a search in PBEsol, and corrected for its size", "program": "VASP 6.6.1, with our DFT code for the band gap and the permittivities, and pydefect 0.10.1 for the correction", "known_error": "This sort of defect wasn't checked systematically, but donors' levels deeper than 0.1 eV were 0.3 eV from measured ones on average, and anion vacancies' 0.5 eV; those tests had no relaxation in the hybrid."}, "notes": ["Charges from +1 to −3 were calculated, in a supercell of 96 atoms whose images lie 10.7 Å apart. There, at one mean-value k-point, away from Γ, VASP relaxed 38 defect structures with PBEsol, and then, with r²SCAN, the best at each charge that the defect held. A relaxation stops, often at its first step in the second functional, once it is predicted to gain under 4 meV more in the first or 8 meV in the second, and that gain is counted. One that runs out of steps may have up to 50 meV left. The size correction (after Kumagai and Oba) uses a static permittivity of 18 to 30 by axis.", "The study in r²SCAN has these doubts. A charge more negative than −1 would be unusual for this defect, and isn't counted. Its last electrons may be trapped on the host's atoms beside it. Whether a charge more negative than 0 is stable isn't known, since that turns on an energy that this method can't give. The hybrid started only from its structures, so a level beside a charge of −2 isn't settled here either.", "Only its likeliest places were calculated, so a lower one may have been missed. Only the nearest neighbours are listed, so longer bonds may be left out.", "In such a compound of Ti, HSE06's gap may be too wide as well as too narrow, and the levels' depths err with it.", "The remaining notes are on the crystal's structure and ground state.", "In a wide-gap oxide of Ti, V, Nb, Ta, Mo or W, the gap in r²SCAN is typically 0 to 15% below the measured edge of absorption, by our tests."], "caution": "Some of these results are doubtful; see the notes after them.", "structure": {"cell": {"a": 4.88, "b": 5.021, "c": 5.354, "alpha": 94.65, "beta": 92.22, "gamma": 94.22}, "sites": [["Hf", "2i", 0.0248, 0.2801, 0.2184], ["Ti", "2i", 0.473, 0.2427, 0.6911], ["O", "2i", 0.218, 0.0831, 0.8826], ["O", "2i", 0.2474, 0.5915, 0.0779], ["O", "2i", 0.2557, 0.524, 0.5628], ["O", "2i", 0.291, 0.0434, 0.3849]], "relaxed_in": "r²SCAN", "starting_structure": "an ordered model of a disordered alloy, made by putting other elements into a structure from the Materials Project or the Crystallography Open Database and relaxing it with the learned potential PET-OMat"}, "values": {"host_band_gap_eV": 4.95, "stable_charges": [1, 0], "further_charges_may_be_stable": true, "transition_levels": [{"charges": "+1/0", "above_valence_band_eV": 3.85, "below_conduction_band_eV": 1.11}], "capture_of_a_carrier": {"charge_before": 0, "captures": "hole", "zero_phonon_line_eV": 3.85, "relaxation_energy_eV": 0.95, "mean_phonon_energy_meV": 84, "huang_rhys_factor": 11.3, "classical_barrier_to_nonradiative_capture_eV": 2.21, "emission_peak_if_radiative_eV": 2.9, "emission_width_at_300_K_eV": 0.69}}, "ground_state": {"method": "r²SCAN", "program": "our DFT code", "energy_above_hull_meV_per_atom": 16, "magnetic_order": "none"}, "notes_on_the_results": {"notes": ["VASP then relaxed the perfect cell and five of the defect's structures in HSE06, on the same lattice. The perfect cell's atoms moved by up to 0.02 Å, which gained 0.07 eV, and the defect's structures were given the same moves beforehand. The valence-band top is the perfect cell's highest level, moved by r²SCAN's step from its k-point to the true top. The gap of 4.95 eV is HSE06's by our DFT code on r²SCAN's structure, plus the 0.04 eV by which relaxing widened it at the cell's k-point. These values leave out spin–orbit coupling, which hardly changes the ground state's gap.", "At a charge of −1 it was run only without spin, between two states that have spin. So a lower state there may have been missed, and the level that skips it isn't settled.", "With r²SCAN, VASP also ran the states that are stable or nearly so in a larger supercell, of 192 atoms whose images lie 13.5 Å apart, but at a charge of −3, a filled level lies too near an empty one there to be sure that it holds its electrons. So they all keep the first cell's energies, of which that state's is less sure than usual.", "As the Fermi level rises through the gap, the defect's charge seems to go from +1 to 0, then −2, then −3. (+1/0) lies 3.85 eV above the valence-band top and 1.11 eV below the conduction-band bottom. (0/−2) isn't settled, and came out 4.53 eV above the valence-band top and 0.42 eV below the conduction-band bottom. It takes more than one electron at once (negative U), and there the charge −1 lies 0.33 eV higher. (−2/−3) isn't settled, and came out 4.92 eV above the valence-band top and 0.04 eV below the conduction-band bottom.", "Counting from the valence-band top, the study from r²SCAN's energies, in HSE06's gap of 4.91 eV on r²SCAN's structure, has (+1/0) at 4.04 eV; (0/−2) at 4.31 eV; (−2/−3) at 4.64 eV. Not all of that study's levels are settled.", "At a charge of +1, it has 1 O at 0.98 Å. At a charge of 0, with one unpaired electron and 93% of the atoms' spin on one Ti, it has 1 O at 0.97 Å. At a charge of −2, with one unpaired electron and 90% of the atoms' spin on one Ti, it has 1 Ti at 1.86 Å, 1 Hf at 2.02 Å and 2 O at 2.03 to 2.11 Å, and one O atom has moved 0.8 Å away from it. At a charge of −3, it has 1 Ti at 1.84 Å, 1 Hf at 1.94 Å and 2 O at 2.08 to 2.16 Å, and one O atom has moved 0.8 Å away from it.", "At a charge of −1 it can rearrange, but the best such structure that was found misses being stable by 0.33 eV where it comes nearest: it has 1 Ti at 1.71 Å, 1 Hf at 1.94 Å and 2 O at 2.01 Å.", "The defect's own relaxation in HSE06 gained 0.02 eV at +1, 0.08 eV at 0, 0.02 eV at −1, 0.12 eV at −2 and 0.18 eV at −3.", "From H₂ gas at 1000 K and 1 bar, whatever else that would form, H⁺ costs −2.41 eV with the Fermi level at the valence-band top.", "At a charge of 0 the defect can capture a hole from the valence-band top, which frees 3.85 eV. The atoms then move, by 1.6 amu^½ Å in mass-weighted distance, and give 0.95 eV to phonons, so the emission peaks at 2.90 eV. Of that relaxation, 0.27 eV is the correction for the cell's size, mostly for the ions' polarisation beyond it. The motion and its forces are only those within the cell. By the forces that set off that motion, the phonons' mean energy is 84 meV, and so the Huang–Rhys factor is 11. That makes the band 0.66 eV wide at half its height in the cold, and 0.69 eV at 300 K. The two states' parabolas cross 2.2 eV up, which is the classical barrier to capture without light. Any error in HSE06's gap passes into these energies. Stiff modes rule the phonons' mean energy, so the Huang–Rhys factor is a lower bound. In our one test, HSE06 put the emission of C in GaN 0.6 eV too low.", "That near the conduction-band bottom, and at so high a charge, (−2/−3) may not lie in the gap at all, given the error of the correction for the cell's size."]}, "run_times": {"this_property": ["Our DFT code, r²SCAN single point (12 atoms, 80 k-points): 9 s on 4 vCPUs (Intel Xeon 6975P-C).", "Our DFT code, HSE06 single point with band energies (12 atoms, 48 k-points, bands at 8 k-points): 93 s on 16 vCPUs (AMD EPYC).", "Our DFT code, r²SCAN single point with band energies (12 atoms, 160 k-points, bands at 4 k-points): 17 s on 4 vCPUs (Intel Xeon 6975P-C).", "Our DFT code, r²SCAN DFPT Γ-point phonons, permittivity and Born charges with their ground state (12 atoms, 80 k-points, further k-points of its own for the field's response): 1.7 min on 4 vCPUs (Intel Xeon Platinum 8488C).", "pydefect, finite-size charge corrections, 50 runs: 2 to 3 s each on 4 vCPUs, summing to 1.8 min.", "Its runs, timed or not, include those on the perfect crystal, and the semilocal search for the defect's structures."]}}